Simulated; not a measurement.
{"formula": "PbCd2UO6", "space_group": "R-3", "property": "effective masses", "method": {"name": "r²SCAN without spin–orbit coupling or phonons, as the bare bands' conductivity masses, averaged over each edge's carriers at 300 K", "program": "The DFT code and BoltzTraP2 26.3.1"}, "notes": ["A carrier's mass is the harmonic mean over directions.", "The distance to the next band is the least at one k-point, among the states within 0.1 eV of the edge.", "Values are capped at 50 mₑ. A heavier mass is only rough, and the interpolation's noise can make it far too light.", "In reality an actinide's 5f bands are much changed by spin–orbit coupling and by correlation, which are left out, so the figures for any edge that is made of them are only a rough guide.", "Coordinates of k are in the reciprocal axes of the conventional cell.", "The remaining notes are on the crystal's structure and ground state.", "Where empty 5f levels set the gap, that in r²SCAN can be far narrower than a hybrid functional's, and we haven't tested it against measurement.", "With spin–orbit coupling a gap in r²SCAN is usually too narrow, so it needn't be nearer the real one than the gap without."], "caution": "Some of these results are doubtful; see the notes after them.", "structure": {"cell": {"a": 5.935, "c": 15.229}, "sites": [["Pb", "3a", 0, 0, 0], ["Cd", "6c", 0, 0, 0.2857], ["U", "3b", 0, 0, 0.5], ["O", "18f", 0.0061, 0.2826, 0.4161]], "relaxed_in": "r²SCAN", "starting_structure": "a calculated one from the Alexandria database"}, "values": {"electron_mass_mₑ": "over 50", "electron_masses_by_direction_mₑ": {"in the ab plane": "over 50", "along c": "over 50"}, "electron_density_of_states_mass_mₑ": 47, "effective_density_of_conduction_states_at_300_K_per_cm3": 8e+21, "conduction_bottom_at": "zone-boundary point k = (0.5, 0, 0.5)", "distance_to_the_next_conduction_band_eV": 0.45, "hole_mass_mₑ": 2.3, "hole_masses_by_direction_mₑ": {"in the ab plane": 2.2, "along c": 2.7}, "hole_density_of_states_mass_mₑ": 2.9, "effective_density_of_valence_states_at_300_K_per_cm3": 1.2e+20, "valence_top_at": "zone-boundary point k = (0, 0, 1.5)", "distance_to_the_next_valence_band_eV": 0.68}, "ground_state": {"method": "r²SCAN", "program": "dft", "energy_above_hull_meV_per_atom": 53, "magnetic_order": "none"}, "notes_on_the_results": {"notes": ["Electrons, whose edge lies at the zone-boundary point k = (0.5, 0, 0.5): 110 mₑ in the ab plane and 820 along c, with a harmonic mean of 150. Their density-of-states mass, with all bands and valleys, is 46.8 mₑ. At the edge's own wavevector, the next band lies 0.77 eV higher. Among the states within 0.1 eV of the edge, that vertical distance falls to about 0.45 eV.", "The gap of these bands, 1.69 eV, is well under HSE06's with spin–orbit coupling, 2.85, so their edges may be other states than the real ones, or have other shapes."], "on_the_method": {"known_error": "We have no test on bands as narrow as its electrons', whose masses depend strongly on the functional, and whose real carriers often hop as small polarons."}}, "run_times": {"this_property": ["r²SCAN single point with band energies, 3 runs (10 atoms, 4×4×4 k-mesh): from 11 s (bands at 1 k-point) to 18 s (bands at 48 k-points) on 4 vCPUs (Intel Xeon), summing to 47 s.", "r²SCAN single point with band energies, 3 runs (10 atoms, 4×4×4 k-mesh): from 8 s (bands at 296 k-points) to 19 s (bands at 320 k-points) on 16 vCPUs (Intel Xeon), summing to 45 s.", "BoltzTraP2, band interpolation and Boltzmann transport (10 atoms, 3 bands, 364 irreducible k-points): 5 s on 4 vCPUs (AMD EPYC).", "Together these used 15 vCPU-minutes."]}}